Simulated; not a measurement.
{"formula": "Mg3ZrTi2N6", "space_group": "C2/m", "property": "effective masses", "method": {"name": "r²SCAN without spin–orbit coupling or phonons, as the bare bands' conductivity masses, averaged over each edge's carriers at 300 K", "program": "The DFT code and BoltzTraP2 26.3.1"}, "notes": ["A carrier's mass is the harmonic mean over directions.", "The distance to the next band is the least at one k-point, among the states within 0.1 eV of the edge.", "Coordinates of k are in the reciprocal axes of the conventional cell."], "caution": "Some of these results are doubtful; see the notes after them.", "values": {"electron_mass_mₑ": 0.47, "electron_masses_by_direction_mₑ": {"along b": 0.4, "at 17° from the normal to the bc plane": 0.45, "at 17° from c": 0.61}, "electron_density_of_states_mass_mₑ": 0.9, "effective_density_of_conduction_states_at_300_K_per_cm3": 2.1e+19, "conduction_bottom_at": "zone-boundary point k = (0, 1, 0)", "distance_to_the_next_conduction_band_eV": 0.87, "hole_mass_mₑ": 0.58, "hole_masses_by_direction_mₑ": {"along b": 0.43, "along a": 0.43, "normal to the ab plane": 2.1}, "hole_density_of_states_mass_mₑ": 1.1, "effective_density_of_valence_states_at_300_K_per_cm3": 2.9e+19, "valence_top_at": "Γ", "distance_to_the_next_valence_band_eV": 0.0}, "structure": {"cell": {"a": 5.337, "b": 9.25, "c": 5.338, "beta": 109.42}, "sites": [["Mg", "2a", 0, 0, 0], ["Mg", "4g", 0, 0.3308, 0], ["Zr", "2d", 0, 0.5, 0.5], ["Ti", "4h", 0, 0.1667, 0.5], ["N", "4i", 0.2332, 0, 0.7341], ["N", "8j", 0.2505, 0.1723, 0.2684]], "relaxed_in": "r²SCAN", "starting_structure": "a calculated one from the Alexandria database"}, "ground_state": {"method": "r²SCAN", "program": "dft", "energy_above_hull_meV_per_atom": 27, "magnetic_order": "none"}, "notes_on_the_results": {"notes": ["Two bands meet at the valence top.", "The gap of these bands, 0.87 eV, is well under HSE06's with spin–orbit coupling, 1.50, so their edges may be other states than the real ones, or have other shapes.", "The remaining notes are on the crystal's structure and ground state.", "At its size, the gap in r²SCAN is typically 20 to 40% too narrow, by our tests, and can be under half the real one."], "on_the_method": {"known_error": "These bands' gap is far from HSE06's, which our tests don't cover, and a light band's mass can then be off by a factor of two or more."}}, "run_times": {"this_property": ["r²SCAN single point with band energies, 5 runs (12 atoms, 192 k-points): from 9 s to 16 s (both of those: bands at 320 k-points) on 16 vCPUs, summing to 61 s.", "BoltzTraP2, band interpolation and Boltzmann transport (12 atoms, 5 bands, 675 irreducible k-points): 11 s on 4 vCPUs (AMD EPYC).", "Together these used 17 vCPU-minutes."]}}